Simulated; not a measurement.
{"formula": "AgSbCl6", "space_group": "C2/m", "property": "orbital make-up of the electronic states", "method": {"name": "r²SCAN+rVV10, with Löwdin's projections of the states", "program": "our DFT code", "known_error": "In our tests on 61 crystals, our DFT code and VASP agreed within 0.05 eV on a centre and 1 point on a share nine times in ten, but another choice of orbitals often changes a share by 10 to 60% of itself, and typically moves a centre by 0.1 eV, or by 0.3 for an early metal's d and 0.7 for a metal's p."}, "notes": ["Our DFT code projects the states on free atoms' orbitals, made orthogonal by Löwdin's method, and our own script averages over energy, so counts and shares are approximate.", "A shell's centre is the mean energy of the middle 80% of its filled states, over all its element's atoms, and its marks are the means around their 10% and 90% points. Its count includes its share of the bonds, so a formally empty shell has one too.", "Energies are from the valence-band top, and states are counted down to −12 eV, or −17 for Sb 5s, Sb 5p and Cl 3p. A shell may have gaps between its marks, so its centre is a mean and needn't be a level. Weight in a distant band can pull a mark far out, and the centre too.", "The shares of the highest filled and the lowest empty state are means over any states that are degenerate with them. Those within 0.3 eV can differ, since a flatter band nearby can outweigh that state.", "The rest of the states lies in shells that aren't named, such as most elements' outer s, or in no orbital, as between the atoms. Most metals' empty p shells aren't projected on, so their neighbours' counts and shares take in part of that weight.", "These states are calculated without spin–orbit coupling, which would split Sb 5p.", "The remaining notes are on the crystal's structure and ground state.", "r²SCAN+rVV10 puts Cu's and Ag's filled d levels too high, so such a compound's gap is typically 1 to 2 eV too narrow, and can close."], "structure": {"cell": {"a": 6.429, "b": 10.663, "c": 6.267, "beta": 107.64}, "sites": [["Ag", "2a", 0, 0, 0], ["Sb", "2d", 0, 0.5, 0.5], ["Cl", "4i", 0.2593, 0, 0.7245], ["Cl", "8j", 0.2184, 0.3396, 0.7372]], "relaxed_in": "r²SCAN+rVV10", "starting_structure": "a calculated one from the Open Quantum Materials Database"}, "values": {"filled_shells": {"Ag 4d": {"electrons_per_atom": 9.8, "centre_eV": -2.22, "lower_mark_eV": -3.7, "upper_mark_eV": -0.7}, "Sb 5s": {"electrons_per_atom": 1.3, "centre_eV": -11.08, "lower_mark_eV": -16.5, "upper_mark_eV": -8.2}, "Sb 5p": {"electrons_per_atom": 2.2, "centre_eV": null, "lower_mark_eV": null, "upper_mark_eV": -4.5}, "Cl 3p": {"electrons_per_atom": 5.4, "centre_eV": -2.7, "lower_mark_eV": -5.1, "upper_mark_eV": -1.2}}, "shares_within_0.3_eV_of_the_valence_band_top_percent": {"Cl 3p": 56, "Ag 4d": 43, "the rest": 1}, "shares_within_0.3_eV_of_the_conduction_band_bottom_percent": {"Cl 3p": 60, "Sb 5s": 31, "Ag 4d": 3, "the rest": 5}, "shares_of_the_highest_filled_state_percent": {"Cl 3p": 59, "Ag 4d": 40, "the rest": 1}, "shares_of_the_lowest_empty_state_percent": {"Cl 3p": 58, "Sb 5s": 31, "Ag 4d": 3, "the rest": 7}}, "ground_state": {"method": "r²SCAN+rVV10", "program": "our DFT code", "energy_above_hull_meV_per_atom": 17, "magnetic_order": "none"}, "notes_on_the_results": {"notes": ["Part of Sb 5p lies far down, among the s bands, which pull its lower mark down to −15.4 eV, and can pull its centre too, which comes out at −8.15 eV, so neither is given as a value.", "The remaining notes are on the crystal's structure and ground state.", "The crystal lies 17 meV per atom above another structure of this formula, one built by analogy with a form of NaSbCl₆, in space group P4_2/m."]}, "run_times": {"this_property": ["Our DFT code, r²SCAN+rVV10 single point with density of states (8 atoms, 5×5×5 k-mesh, 1,210-point k-mesh for the density of states): 24 s on 16 vCPUs (Intel Xeon)."]}}